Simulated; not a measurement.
{"formula": "Tm3InS6", "space_group": "Pnnm", "property": "band gap", "method": {"name": "HSE06, without phonons or spin–orbit coupling", "program": "our DFT code", "known_error": "In our tests on six semiconductors with 4f electrons in the core, HSE06's gap was narrower than the measured one, mostly an edge of absorption, by 0.35 eV on average and by up to 0.6."}, "notes": ["Real 4f levels can lie within the gap, and absorb light below it.", "The gap with spin–orbit coupling isn't calculated, since our PAW files with 4f electrons in the core are only scalar-relativistic.", "Spin–orbit coupling, which is left out, may narrow this gap.", "The remaining notes are on the crystal's structure and ground state.", "Tm is calculated as trivalent, with its 4f electrons held in the core, so their moment and levels are left out. Its PAW file is pslibrary's, regenerated with an added f projector that was set by agreement with VASP.", "Tm's empty 4f level may really lie below the conduction band, and narrow the gap."], "values": {"band_gap_eV": 1.85, "gap_type": "direct", "valence_top_at": "Γ", "conduction_bottom_at": "Γ", "least_direct_gap_eV": 1.85, "band_gap_with_spin_orbit_eV": null}, "structure": {"cell": {"a": 13.333, "b": 16.329, "c": 3.788}, "sites": [["Tm", "4g", 0.2492, 0.1079, 0], ["Tm", "4g", 0.3101, 0.8541, 0], ["Tm", "4g", 0.4618, 0.2749, 0], ["In", "2a", 0, 0, 0], ["In", "2c", 0, 0.5, 0], ["S", "4g", 0.1115, 0.8806, 0], ["S", "4g", 0.1132, 0.2544, 0], ["S", "4g", 0.1821, 0.7126, 0], ["S", "4g", 0.1938, 0.479, 0], ["S", "4g", 0.4028, 0.5881, 0], ["S", "4g", 0.4806, 0.1058, 0]], "relaxed_in": "r²SCAN", "starting_structure": "a calculated one from the Materials Project"}, "ground_state": {"method": "r²SCAN", "program": "our DFT code", "energy_above_hull_meV_per_atom": 33, "band_gap_eV": 1.38, "magnetic_order_without_4f_moments": "none"}, "notes_on_the_results": {"notes": ["The remaining notes are on the crystal's structure and ground state.", "The crystal's relaxation began in space group P2_12_12 with 40 atoms in the primitive cell, and ended within 0.03 Å of the higher symmetry of space group Pnnm."]}, "run_times": {"this_property": ["Our DFT code, HSE06 single point with band energies (40 atoms, 10 k-points, bands at 5 k-points): 8.2 min on 32 vCPUs (AMD EPYC)."]}}